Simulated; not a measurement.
{"formula": "InZr4S8", "space_group": "F-43m", "property": "electric field gradients and quadrupole couplings", "method": {"name": "r²SCAN", "program": "dft", "known_error": "In our tests on 74 crystals, none a known magnet or with a U, 83 quadrupole couplings lay typically 10% from the measured ones, but small ones can be far off, and in four salts with nearly degenerate d orbitals Fe's Mössbauer splittings were mostly 1.6 to 3 times too large."}, "notes": ["The gradients are for atoms at rest. Vzz is the tensor's principal value of largest size. A coupling is the size of eQVzz/h, for the isotope's tabulated quadrupole moment Q (Stone, IAEA, INDC(NDS)-0833, 2021). A site's number counts its element's sites in the structure's order.", "Spin–orbit coupling is left out, which can move the gradients at and beside In. In our tests it moved some heavy elements' by next to nothing, and Bi's in Bi₂Se₃ by over half.", "The gradients are those of the magnetic state, whose order, uneven filling of the orbitals or slight distortion can give a site a gradient or an asymmetry that the structure's symmetry forbids. Where it makes a site's atoms differ, the largest is given. An NQR line leaves out the hyperfine field of that order, which would split it."], "caution": "Some of these results are doubtful; see the notes after them.", "structure": {"cell": {"a": 10.64}, "sites": [["In", "4a", 0, 0, 0], ["Zr", "16e", 0.3844, 0.3844, 0.3844], ["S", "16e", 0.135, 0.135, 0.135], ["S", "16e", 0.6225, 0.6225, 0.6225]], "relaxed_in": "r²SCAN", "starting_structure": "a calculated one from the Alexandria database"}, "values": {"sites": {"In": {"Vzz_1e21_V_per_m2": -0.04, "asymmetry": 0.0, "isotope": "115In", "quadrupole_coupling_size_MHz": 0.766, "highest_NQR_line_MHz": 0.128}, "Zr": {"Vzz_1e21_V_per_m2": 1.14, "asymmetry": 0.0, "isotope": "91Zr", "quadrupole_coupling_size_MHz": 4.84, "highest_NQR_line_MHz": 1.45}, "S1": {"Vzz_1e21_V_per_m2": 7.64, "asymmetry": 0.0, "Vzz_axis": "along ⟨111⟩ (towards a neighbouring In)", "isotope": "33S", "quadrupole_coupling_size_MHz": 12.8, "highest_NQR_line_MHz": 6.41}, "S2": {"Vzz_1e21_V_per_m2": -0.06, "asymmetry": 0.44, "Vzz_axis": "at 39° to its shortest bond (to Zr)", "isotope": "33S", "quadrupole_coupling_size_MHz": 0.104, "highest_NQR_line_MHz": 0.054}}}, "ground_state": {"method": "r²SCAN", "program": "dft", "energy_above_hull_meV_per_atom": 45, "magnetic_order": "antiferromagnetic"}, "notes_on_the_results": {"notes": ["At S2, a coarser mesh of k-points changes the gradient by 14%.", "By Löwdin's projections, S1's p orbital along the axis of Vzz holds 1.46 electrons, and the two across it 1.64 each on average; S2's p orbital along the axis of Vzz holds 1.55 electrons, and the two across it 1.53 each on average. These counts move charge from anions to cations, so they compare only between sites with like neighbours, and to about 0.03 electron. In our tests an imbalance of under 0.2 electron followed the gradient poorly.", "At In and Zr, a coarser mesh of k-points may change the gradient by up to a quarter, or by 0.04 × 10²¹ V/m² where it is small.", "The remaining notes are on the crystal's structure and ground state.", "Another structure of this formula, one from Alexandria in space group R-3m, lies 41 meV per atom below the crystal.", "Only some starts reach its moments, and DFT often gives such a metal moments that the real one lacks, so this one's may not be real."]}, "run_times": {"this_property": ["r²SCAN single point with electric field gradients, 2 runs (26 atoms, spin-polarised): 25 s (96 k-points) and 89 s (245 k-points) on 16 vCPUs.", "r²SCAN single point (26 atoms, 216 k-points, spin-polarised): 95 s on 16 vCPUs (AMD EPYC).", "Together these used 56 vCPU-minutes."]}}